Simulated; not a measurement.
{"formula": "Zr4Fe2In5", "space_group": "P2/m", "property": "plasma frequency and Fermi velocity", "method": {"name": "r²SCAN", "program": "The DFT code and BoltzTraP2 26.3.1", "known_error": "In our tests on 28 metals, its plasma frequencies missed the measured ones by 13% in the median and were mostly too high, most of all in the magnets Fe and FeSn, at 1.7 and 2.6 times the measured."}, "notes": ["BoltzTraP2 interpolated the bands from 1872 irreducible k-points. The sums over the Fermi surface are at 300 K, without spin–orbit coupling. The plasma frequency is Drude's, unscreened. All electrons are taken to have one mean free path λ, which isn't calculated. Correlations that make electrons heavier are left out.", "These are the figures of the magnetic order that is given, and can change much with that order.", "The remaining notes are on the crystal's structure and ground state.", "r²SCAN puts the magnetic metals Cr, Fe and Co too low in energy beside many of their compounds, so one that has been made can seem unstable, most of all where that element is among its competing phases.", "r²SCAN can give a metal moments that are too large, or that the real one lacks, and can choose the wrong order."], "structure": {"cell": {"a": 7.52, "b": 3.331, "c": 9.073, "beta": 95.14}, "sites": [["Zr", "2m", 0.2946, 0, 0.5626], ["Zr", "2m", 0.317, 0, 0.158], ["Fe", "2n", 0.4265, 0.5, 0.3691], ["In", "1b", 0, 0.5, 0], ["In", "2n", 0.0431, 0.5, 0.3325], ["In", "2n", 0.3439, 0.5, 0.8593]], "relaxed_in": "r²SCAN", "starting_structure": "a calculated one, made by putting other elements into a structure from the Materials Project or the Crystallography Open Database and relaxing it with the learned potential PET-OMat"}, "values": {"plasma_frequency_eV": 3.08, "rms_fermi_velocity_1e5_m_per_s": 4.08, "resistivity_times_mean_free_path_1e-16_ohm_m2": 23.0, "lowest_plasma_frequency_eV": 2.17, "highest_plasma_frequency_eV": 4.09, "resistivity_times_mean_free_path_along_best_axis_1e-16_ohm_m2": 14.1, "resistivity_times_mean_free_path_along_worst_axis_1e-16_ohm_m2": 37.1, "spin_polarisation_of_current_percent": 20}, "ground_state": {"method": "r²SCAN", "program": "dft", "energy_above_hull_meV_per_atom": 42, "magnetic_order": "ferromagnetic"}, "notes_on_the_results": {"notes": ["The plasma frequency is 4.09 eV along b, 2.64 at 4° from the normal to the ab plane and 2.17 at 4° from a, with a root mean square of 3.08.", "The resistivity times λ is 14.1 × 10⁻¹⁶ Ω m² along b, 30.6 at 14° from the normal to the ab plane and 37.1 at 14° from a, with a harmonic mean of 23.0.", "The mean plasma frequency is 2.38 eV for the majority spin and 1.95 eV for the minority spin, which add in squares. In these sums the two spins have 0.27 and 0.18 states per eV and atom, with root-mean-square velocities of 4.08 and 4.08 × 10⁵ m/s. With one relaxation time, the current's spin polarisation is 20%, in favour of the majority spin."]}, "run_times": {"this_property": ["r²SCAN single point with band energies, 9 runs (11 atoms, 512 k-points, spin-polarised): from 37 s (bands at 253 k-points) to 62 s (bands at 624 k-points) on 16 vCPUs (AMD EPYC), summing to 7.8 min.", "BoltzTraP2, band interpolation and Boltzmann transport, 4 runs (11 atoms, 14 bands): from 5 s (95 irreducible k-points) to 23 s (1,872 irreducible k-points) on 4 vCPUs (AMD EPYC), summing to 43 s.", "Together these used 2.1 vCPU-hours."]}}